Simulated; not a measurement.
{"formula": "Hf4InSiC2", "space_group": "P-6m2", "property": "relaxed structure and formation energy", "method": {"name": "r²SCAN", "program": "dft", "known_error": "On alloys and other crystals with few anions or none in our tests, it missed measured formation enthalpies by 0.05 eV per atom and volumes by 1.5% on average. Its competing phases and elements may have used any of our builds. Put on one zero, their energies agreed within 0.13 meV per atom in nine of ten, but about one magnetic run in fifty ended in another state."}, "notes": ["A learned potential took the relaxation's first steps, and DFT finished it. No distortion of lower symmetry was looked for, except any that an order of spins or orbitals brings, so the crystal may be unstable against one.", "The values with spin–orbit coupling rest on a further run, with no atom moved. All the others leave it out.", "The hull is built from a list of measured and predicted phases of these elements, in the same method. Most of those were relaxed by a learned potential and then loosely by DFT, which in a few left the potential's cell as it was.", "In our tests the cohesive energies of 22 transition metals missed by 0.4 eV per atom on average, and a compound carries its elements' errors in proportion.", "The states at the Fermi level are averaged over about 0.1 eV.", "A label such as Hf1 counts that element's sites, in the structure's order.", "Our list of phases has no other structure of this formula, so none was compared."], "structure": {"cell": {"a": 3.295, "c": 14.054}, "sites": [["Hf", "2g", 0, 0, 0.3528], ["Hf", "2h", "1/3", "2/3", 0.1761], ["In", "1a", 0, 0, 0], ["Si", "1d", "1/3", "2/3", 0.5], ["C", "2i", "2/3", "1/3", 0.2625]], "relaxed_in": "r²SCAN", "before_relaxation": {"source": "a calculated one from the Open Quantum Materials Database", "space_group": "P-6m2", "cell": {"a": 3.3, "c": 14.137}, "sites": [["Hf", "2g", 0, 0, 0.3524], ["Hf", "2h", "1/3", "2/3", 0.1765], ["In", "1a", 0, 0, 0], ["Si", "1d", "1/3", "2/3", 0.5], ["C", "2i", "2/3", "1/3", 0.2625]]}}, "values": {"formation_energy_eV_per_atom": -0.825, "energy_above_hull_meV_per_atom": 90, "cohesive_energy_eV_per_atom": 6.79, "band_gap_eV": 0.0, "states_at_fermi_level_per_eV_per_atom": 0.34, "unenhanced_sommerfeld_coefficient_mJ_per_K2_per_mol_of_atoms": 0.8, "density_g_per_cm3": 11.07, "volume_Å3_per_atom": 16.52, "magnetic_order": "none", "formation_energy_with_spin_orbit_eV_per_atom": -0.828, "band_gap_with_spin_orbit_eV": 0.0, "states_at_fermi_level_with_spin_orbit_per_eV_per_atom": 0.34, "dimensions_of_bonding": 3, "is_polar": false, "nearest_neighbours_Å": {"Hf–C": 2.26, "Hf–Si": 2.81, "Hf–In": 3.12}, "neighbours": {"Hf1": "3 C at 2.29 Å, 3 Si at 2.81 Å and 9 Hf (3 at 3.13 and 6 at 3.29 Å)", "Hf2": "3 C at 2.26 Å, 3 In at 3.12 Å and 9 Hf (3 at 3.13 and 6 at 3.29 Å)", "In": "6 Hf at 3.12 Å and 6 In at 3.29 Å [anticuboctahedron]", "Si": "6 Hf at 2.81 Å [distorted trigonal prism]", "C": "6 Hf (3 at 2.26 and 3 at 2.29 Å) [CHf₆ octahedron, angles 87 to 94°]"}, "shortest_distances_of_other_pairs_Å": {"Si–Si": 3.29}, "lowest_mixture_of_other_formulas": [{"formula": "Hf3InC2", "space_group": "P6_3/mmc", "share_of_atoms": 0.75, "formation_energy_eV_per_atom": -0.935, "structure_is_from": "Alexandria"}, {"formula": "HfSi", "space_group": "Pnma", "share_of_atoms": 0.25, "formation_energy_eV_per_atom": -0.857, "structure_is_from": "the Materials Project"}], "energy_above_that_mixture_meV_per_atom": 90}, "notes_on_the_results": {"notes": ["Through its 3 C, each Hf shares edges with 3 Hf, and corners with 9 Hf (Hf–C–Hf 92 to 179°). That count leaves out In and Si.", "The formation energy is relative to hcp Hf, tetragonal In, diamond Si and graphite.", "No lower state came from starting with parallel spins."]}, "run_times": {"relaxation_and_ground_state": ["The learned potential PET-MAD, first guess at the structure, which DFT may not use (8 atoms): 13 s on 4 vCPUs (AMD EPYC).", "r²SCAN single point, 5 runs (8 atoms): from 14 s (363 k-points, light settings) to 31 s (900 k-points) on 4 vCPUs (Intel Xeon), summing to 1.8 min.", "r²SCAN relaxation (8 atoms, 363 k-points, 5 steps): 31 s on 4 vCPUs (Intel Xeon).", "r²SCAN relaxation (8 atoms, 900 k-points, 3 steps): 10 s on 16 vCPUs (AMD EPYC).", "r²SCAN single point with band energies (8 atoms, 432 k-points, bands at 150 k-points): 31 s on 4 vCPUs (Intel Xeon).", "r²SCAN single point with density of states (8 atoms, 162 k-points, 1,296-point k-mesh for the density of states): 34 s on 4 vCPUs (Intel Xeon).", "r²SCAN+SOC single point with density of states (8 atoms, 162 k-points, 1,296-point k-mesh for the density of states): 18 s on 16 vCPUs (AMD EPYC).", "Together these used 22 vCPU-minutes."]}}